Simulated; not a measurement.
{"formula": "Mn3FeNi12", "space_group": "P4/mmm", "property": "electric field gradients and quadrupole couplings", "method": {"name": "r²SCAN", "program": "dft", "known_error": "In our tests on 74 crystals, none a known magnet or with a U, 83 quadrupole couplings lay typically 10% from the measured ones, but small ones can be far off, and in four salts with nearly degenerate d orbitals Fe's Mössbauer splittings were mostly 1.6 to 3 times too large."}, "notes": ["The gradients are those of the magnetic state, whose order, uneven filling of the orbitals or slight distortion can give a site a gradient or an asymmetry that the structure's symmetry forbids.", "The remaining notes are on the crystal's structure and ground state.", "r²SCAN can give a metal moments that are too large, or that the real one lacks, and can choose the wrong order."], "caution": "Some of these results are doubtful; see the notes after them.", "values": {"sites": null}, "structure": {"cell": {"a": 3.539, "c": 14.16}, "sites": [["Mn", "1a", 0, 0, 0], ["Mn", "2g", 0, 0, 0.2508], ["Fe", "1b", 0, 0, 0.5], ["Ni", "1c", 0.5, 0.5, 0], ["Ni", "1d", 0.5, 0.5, 0.5], ["Ni", "2h", 0.5, 0.5, 0.2521], ["Ni", "4i", 0, 0.5, 0.1257], ["Ni", "4i", 0, 0.5, 0.3782]], "relaxed_in": "r²SCAN", "starting_structure": "a calculated one from the Alexandria database"}, "ground_state": {"method": "r²SCAN", "program": "dft", "energy_above_hull_meV_per_atom": 0, "magnetic_order": "ferromagnetic"}, "notes_on_the_results": {"notes": ["The gradients are for atoms at rest. Vzz is the tensor's principal value of largest size, in 10²¹ V/m², and η its asymmetry. C_Q is the size of eQVzz/h, for ⁵⁵Mn, which has spin 5/2 and Q = +330 mb (Stone, IAEA, INDC(NDS)-0833, 2021). A site's number counts its element's sites in the structure's order. None is given as a value, since a gradient at Mn didn't settle.", "The gradient at Mn1 didn't settle, since its Vzz of about +0.01 changes by 0.05 on a coarser mesh of k-points.", "The gradient at Mn2 didn't settle, since its Vzz of about +0.05 changes by 0.04 on a coarser mesh of k-points.", "Vzz at other sites: Fe −0.11, Ni1 +1.11, Ni2 +0.97, Ni3 +1.46, Ni4 +1.11, Ni5 +1.40.", "At another element's site that isn't called unsure, a coarser mesh of k-points may change the gradient by up to a quarter, or by 0.04 × 10²¹ V/m² where it is small."]}, "run_times": {"this_property": ["r²SCAN single point with electric field gradients, 2 runs (16 atoms, spin-polarised): 56 s (484 k-points) and 60 s (1,014 k-points) on 16 vCPUs (AMD EPYC)."]}}